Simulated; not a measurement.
{"series": "added Cl (2/3 for each (1×1) cell), on bare (111) faces of the class: group IV", "what_changes": "the material, and with it the slab's cell and thickness", "about": "These values are gathered from the members' own records, and the series may have further members that aren't given here. A pair of members is compared in the methods that have both. The methods disagree on it if two put it in opposite orders, each by more than any stated margin, and it's otherwise too close to tell if one is within that margin. Signs are counted likewise. A percentage is null where the mean size is within the margin. Agreement between methods doesn't show that they're right.", "quantities": [{"quantity": "the mean energy of 1/2 Cl₂(g) → Cl(surface), in eV", "methods_and_checks": ["r²SCAN+rVV10, on the lowest structures that a search on learned potentials and DFT's relaxations found. A mean or a change counts from the starting surface. RPBE, rev-vdW-DF2 and HSE06 are single points on the r²SCAN+rVV10 structures and lattice, and of those only rev-vdW-DF2 has dispersion. The cell keeps the untreated lattice, so a modified layer can be strained. Energies have no zero-point, thermal or spin–orbit terms, and none is a barrier. Against measurements, r²SCAN+rVV10 overbound atoms on metals by a mean 12% of their bonds (28% for halogens), where RPBE erred by 5%, and its shifts of levels were off by 38%. Both missed our marks. No binding energy was checked on a semiconductor."], "members": [{"member": "bare Ge(111), with adatoms and rest atoms (2×2), at 4.8 per nm²", "note": "Back bonds broken in the cell: 8. Added atoms that lie beneath a neighbour: 0. Atoms other than H, N, O, S and halogens that lie over 1.2 Å from the starting places that they best match: 2 Ge (up to 6.5 Å). New bonds among the surface's own atoms: 4 Ge–Ge.", "r²SCAN+rVV10": -2.24, "RPBE": -1.73, "rev-vdW-DF2": -1.98, "HSE06": -2.06}, {"member": "bare Si(111), with adatoms and rest atoms (2×2), at 5.2 per nm²", "note": "Back bonds broken in the cell: 7. Added atoms that lie beneath a neighbour: 0. Atoms other than H, N, O, S and halogens that lie over 1.2 Å from the starting places that they best match: 2 Si (up to 6.1 Å). New bonds among the surface's own atoms: 4 Si–Si.", "r²SCAN+rVV10": -2.75, "RPBE": -2.26, "rev-vdW-DF2": -2.54, "HSE06": -2.59}], "agreement": {"margin": 0.03, "all methods": {"on_each_member's_sign": {"agree": 2, "disagree": 0}, "on_each_pair's_order": {"agree": 1, "disagree": 0}}, "RPBE against r²SCAN+rVV10": {"on_each_member's_sign": {"agree": 2, "disagree": 0}, "on_each_pair's_order": {"agree": 1, "disagree": 0}, "mean_difference": 0.5, "mean_absolute_difference_as_percent_of_the_mean_size": 20.0, "mean_absolute_difference_in_changes_between_members_as_percent_of_their_mean_size": 3.9}, "rev-vdW-DF2 against r²SCAN+rVV10": {"on_each_member's_sign": {"agree": 2, "disagree": 0}, "on_each_pair's_order": {"agree": 1, "disagree": 0}, "mean_difference": 0.235, "mean_absolute_difference_as_percent_of_the_mean_size": 9.4, "mean_absolute_difference_in_changes_between_members_as_percent_of_their_mean_size": 9.8}, "HSE06 against r²SCAN+rVV10": {"on_each_member's_sign": {"agree": 2, "disagree": 0}, "on_each_pair's_order": {"agree": 1, "disagree": 0}, "mean_difference": 0.17, "mean_absolute_difference_as_percent_of_the_mean_size": 6.8, "mean_absolute_difference_in_changes_between_members_as_percent_of_their_mean_size": 3.9}}}, {"quantity": "the rise of the vacuum level over the slab's inside, in eV", "methods_and_checks": ["r²SCAN+rVV10, on the lowest structures that a search on learned potentials and DFT's relaxations found. A mean or a change counts from the starting surface. RPBE, rev-vdW-DF2 and HSE06 are single points on the r²SCAN+rVV10 structures and lattice, and of those only rev-vdW-DF2 has dispersion. The cell keeps the untreated lattice, so a modified layer can be strained. Energies have no zero-point, thermal or spin–orbit terms, and none is a barrier. Against measurements, r²SCAN+rVV10 overbound atoms on metals by a mean 12% of their bonds (28% for halogens), where RPBE erred by 5%, and its shifts of levels were off by 38%. Both missed our marks. No binding energy was checked on a semiconductor. A rebuilt layer's shift of levels depends on the structure that its search ended in, which all the methods share. In 76 such layers a second search moved it by a mean 22% (0.24 eV) in r²SCAN+rVV10, and by up to 2 eV, with a change of sign. It moved 78 plain overlayers' shifts by a mean 4%, and seven of those by 0.05 to 0.5 eV."], "members": [{"member": "bare Ge(111), with adatoms and rest atoms (2×2), at 4.8 per nm²", "r²SCAN+rVV10": 0.83, "RPBE": 0.87, "rev-vdW-DF2": 0.86, "HSE06": 0.93}, {"member": "bare Si(111), with adatoms and rest atoms (2×2), at 5.2 per nm²", "r²SCAN+rVV10": 0.65, "RPBE": 0.65, "rev-vdW-DF2": 0.66, "HSE06": 0.78}], "agreement": {"margin": 0.03, "all methods": {"on_each_member's_sign": {"agree": 2, "disagree": 0}, "on_each_pair's_order": {"agree": 1, "disagree": 0}}, "RPBE against r²SCAN+rVV10": {"on_each_member's_sign": {"agree": 2, "disagree": 0}, "on_each_pair's_order": {"agree": 1, "disagree": 0}, "mean_difference": 0.02, "mean_absolute_difference_as_percent_of_the_mean_size": 2.7, "mean_absolute_difference_in_changes_between_members_as_percent_of_their_mean_size": 22.2}, "rev-vdW-DF2 against r²SCAN+rVV10": {"on_each_member's_sign": {"agree": 2, "disagree": 0}, "on_each_pair's_order": {"agree": 1, "disagree": 0}, "mean_difference": 0.02, "mean_absolute_difference_as_percent_of_the_mean_size": 2.7, "mean_absolute_difference_in_changes_between_members_as_percent_of_their_mean_size": 11.1}, "HSE06 against r²SCAN+rVV10": {"on_each_member's_sign": {"agree": 2, "disagree": 0}, "on_each_pair's_order": {"agree": 1, "disagree": 0}, "mean_difference": 0.115, "mean_absolute_difference_as_percent_of_the_mean_size": 15.5, "mean_absolute_difference_in_changes_between_members_as_percent_of_their_mean_size": 16.7}}}]}